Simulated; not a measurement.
{"material": "amorphous Sc₀.₉Hf₀.₁O₁.₅₅ on Si", "family": "amorphous insulators on silicon, germanium and other cubic channels", "design": {"channel": "Si", "host": "Sc", "guest": "Hf", "share": 0.1, "nitrogen": 0}, "what": "one cell of amorphous Sc₀.₉Hf₀.₁O₁.₅₅", "formula": "Hf4Sc36O62", "method": "Quenched from the melt with the learned potential PET-MAD, which also gave the vibrations, and relaxed with its cell in r²SCAN (our DFT code). The gap with vibrations is from one snapshot, so its difference from the gap at rest is noisy. A gap is at Γ. It passes over one filled level for every 20 anions, and up to as many empty ones that are spread over fewer than ten atoms. Our DFT code is version 0.2.0, and VASP is version 6.6.1, in our patched build r10. PET-MAD gives forces in two ways, as the gradient of its energy and by a quicker direct prediction, which needn't agree with it. This cell was quenched with the gradient, and the glasses in the method's own check against measurements with the direct forces. The optical permittivity is from r²SCAN in VASP.", "check_against_measurements": {"summary": "This method failed its check, against internal photoemission from one group on 12 channels and photoemission from seven groups on silicon. Between channels, a change in the insulator's conduction edge over the channel's valence edge was 0.68 eV off (root mean square), where 0.5 was allowed and predicting no change gives 0.70. A change of insulator was 0.69 eV off for electrons, against 0.64, and 0.87 for holes, against 0.92. Without silica, both were about twice as far off as predicting no change. Against internal photoemission, the conduction edges of insulators other than silica lay 0.5 eV too low on silicon, on average, and 0.5 eV too high on germanium. Barriers for holes were 0.7 eV too high on average, and Al₂O₃'s and HfO₂'s on silicon 0.9 to 2.3 eV too high. Nine of the alloy channels weren't compared, SiGe among them. The channel's gap, which the barrier for electrons subtracts, is unchecked, as are the density, the permittivity and the bonds.", "properties": {}}, "caveats": ["By our own rule, a cell is partly crystallised if its cations' strongest Bragg peak is over half a perfect crystal's. Glassy ones have 0.15 to 0.4 of it, and some lie between.", "The hybrid's gaps of these glasses can miss those of real films by about 2 eV either way. Silica's is 9.9 eV against a measured 8.9 (Afanas'ev and Stesmans, 2000)."], "quench_ps": 13.8, "partly_crystallised": false, "density_g_cm3": 4.209, "optical_permittivity_zz": 4.089, "gap_ev": {"r2scan": 4.295, "hse06": 5.454, "dielectric_dependent_pbe0": 6.157, "dielectric_dependent_pbe0_with_vibrations": 5.984}, "cations": {"Hf": {"anions_around": 6.5, "median_bond_angstrom": 2.129}, "Sc": {"anions_around": 5.667, "median_bond_angstrom": 2.097}}, "largest_force_left_ev_angstrom": 0.023, "structure_from_learned_potential": {"lattice_angstrom": [[10.906, 0.0, 0.0], [0.0, 10.906, 0.0], [0.0, 0.0, 10.906]], "sites_fractional": [["Sc", 0.6855, 0.4215, 0.051], ["O", 0.3056, 0.2246, 0.0765], ["Sc", 0.9789, 0.7951, 0.7341], ["O", 0.906, 0.9683, 0.3851], ["Sc", 0.5816, 0.3037, 0.7428], ["O", 0.9871, 0.2674, 0.3858], ["O", 0.4045, 0.1445, 0.5582], ["O", 0.5931, 0.4336, 0.891], ["O", 0.0552, 0.783, 0.171], ["Sc", 0.228, 0.8314, 0.2469], ["Hf", 0.7896, 0.0923, 0.7356], ["Sc", 0.132, 0.4088, 0.0486], ["O", 0.5698, 0.0342, 0.1141], ["O", 0.858, 0.6969, 0.8559], ["Sc", 0.214, 0.6482, 0.5484], ["O", 0.3756, 0.9055, 0.665], ["O", 0.3554, 0.8985, 0.3857], ["Sc", 0.9426, 0.3801, 0.2506], ["Sc", 0.0619, 0.9267, 0.4906], ["O", 0.9142, 0.4784, 0.6479], ["O", 0.9695, 0.3632, 0.9499], ["O", 0.5489, 0.2918, 0.1054], ["Sc", 0.4601, 0.8156, 0.5344], ["Sc", 0.4062, 0.3901, 0.9712], ["Sc", 0.3937, 0.0839, 0.7339], ["O", 0.5931, 0.7697, 0.9352], ["Sc", 0.9304, 0.1869, 0.0258], ["Sc", 0.4822, 0.6842, 0.0743], ["O", 0.2304, 0.6093, 0.7279], ["O", 0.9264, 0.4999, 0.4107], ["O", 0.7229, 0.1874, 0.3667], ["O", 0.6608, 0.5692, 0.4057], ["O", 0.0532, 0.029, 0.0678], ["O", 0.1695, 0.6905, 0.3667], ["Sc", 0.2495, 0.4242, 0.709], ["Hf", 0.5217, 0.4885, 0.4995], ["O", 0.1859, 0.471, 0.5288], ["Hf", 0.8049, 0.5831, 0.5338], ["Sc", 0.2929, 0.0791, 0.4316], ["Sc", 0.532, 0.5683, 0.7773], ["Sc", 0.4331, 0.1098, 0.0131], ["O", 0.1327, 0.9821, 0.3156], ["Sc", 0.9224, 0.3399, 0.7795], ["O", 0.9457, 0.1388, 0.8455], ["O", 0.2413, 0.4243, 0.8951], ["Sc", 0.227, 0.6373, 0.9057], ["Sc", 0.4962, 0.94, 0.267], ["Sc", 0.0257, 0.3783, 0.5299], ["Sc", 0.8752, 0.1443, 0.4523], ["O", 0.6606, 0.5302, 0.643], ["O", 0.7506, 0.2633, 0.8078], ["O", 0.5943, 0.3171, 0.5407], ["O", 0.2572, 0.2137, 0.32], ["O", 0.2196, 0.0559, 0.8245], ["O", 0.4163, 0.4316, 0.3609], ["O", 0.8106, 0.0573, 0.1183], ["O", 0.8249, 0.8111, 0.1141], ["O", 0.3109, 0.7979, 0.9516], ["O", 0.4376, 0.4434, 0.6795], ["O", 0.1012, 0.4861, 0.2354], ["O", 0.5946, 0.8994, 0.4307], ["O", 0.3479, 0.6961, 0.1986], ["Sc", 0.3985, 0.2947, 0.2383], ["Sc", 0.7719, 0.8728, 0.4748], ["O", 0.4014, 0.6436, 0.5037], ["Sc", 0.9466, 0.9369, 0.1933], ["O", 0.8432, 0.7251, 0.3781], ["O", 0.4701, 0.9953, 0.88], ["Sc", 0.0025, 0.6379, 0.2947], ["Sc", 0.7134, 0.7796, 0.7893], ["O", 0.4357, 0.2381, 0.8532], ["O", 0.1552, 0.0651, 0.5523], ["O", 0.4929, 0.1253, 0.3258], ["O", 0.075, 0.8023, 0.8901], ["O", 0.5486, 0.743, 0.6989], ["O", 0.9064, 0.2138, 0.6194], ["O", 0.0786, 0.7692, 0.5839], ["O", 0.0909, 0.582, 0.0075], ["O", 0.4147, 0.5872, 0.9234], ["O", 0.807, 0.7554, 0.6186], ["Sc", 0.7234, 0.6682, 0.2355], ["Sc", 0.6897, 0.9108, 0.0383], ["O", 0.9572, 0.9669, 0.6638], ["O", 0.3249, 0.4457, 0.1341], ["O", 0.1071, 0.3048, 0.6986], ["O", 0.7505, 0.9487, 0.8494], ["Sc", 0.4382, 0.8312, 0.827], ["O", 0.0518, 0.2611, 0.1447], ["Sc", 0.1784, 0.1255, 0.1795], ["Sc", 0.1831, 0.9362, 0.9591], ["Sc", 0.9516, 0.6967, 0.0171], ["Hf", 0.5855, 0.1424, 0.4979], ["O", 0.608, 0.5605, 0.1307], ["O", 0.5939, 0.1228, 0.6955], ["O", 0.745, 0.0408, 0.556], ["O", 0.869, 0.5699, 0.1639], ["Sc", 0.08, 0.1166, 0.7154], ["O", 0.5915, 0.8033, 0.1831], ["O", 0.8008, 0.304, 0.1378], ["Sc", 0.2806, 0.5455, 0.2831], ["Sc", 0.6767, 0.1714, 0.1927], ["O", 0.3062, 0.9797, 0.1247]]}, "structure_after_r2scan": {"lattice_angstrom": [[11.041, 0.002, 0.052], [0.002, 11.028, 0.29], [0.052, 0.29, 10.78]], "sites_fractional": [["Sc", 0.6765, 0.4162, 0.031], ["O", 0.3172, 0.2172, 0.0834], ["Sc", 0.9656, 0.7988, 0.7379], ["O", 0.9151, 0.9731, 0.3853], ["Sc", 0.5758, 0.3053, 0.74], ["O", 0.9851, 0.2756, 0.389], ["O", 0.4132, 0.1364, 0.5534], ["O", 0.5609, 0.434, 0.8804], ["O", 0.0595, 0.7895, 0.1754], ["Sc", 0.2362, 0.8303, 0.2442], ["Hf", 0.7837, 0.0967, 0.7402], ["Sc", 0.1277, 0.4153, 0.0439], ["O", 0.5686, 0.0337, 0.1113], ["O", 0.8521, 0.6859, 0.8648], ["Sc", 0.2228, 0.6526, 0.5509], ["O", 0.3766, 0.9026, 0.6611], ["O", 0.371, 0.8913, 0.3807], ["Sc", 0.9393, 0.3891, 0.2476], ["Sc", 0.0679, 0.9285, 0.4976], ["O", 0.9023, 0.4763, 0.6501], ["O", 0.9746, 0.3642, 0.9465], ["O", 0.5507, 0.3013, 0.1081], ["Sc", 0.4706, 0.8128, 0.5413], ["Sc", 0.4021, 0.3613, 0.973], ["Sc", 0.3853, 0.0788, 0.7326], ["O", 0.5929, 0.7887, 0.9497], ["Sc", 0.9313, 0.1913, 0.0323], ["Sc", 0.5019, 0.6799, 0.0816], ["O", 0.2795, 0.6034, 0.7257], ["O", 0.921, 0.503, 0.4129], ["O", 0.7304, 0.1855, 0.3633], ["O", 0.666, 0.5656, 0.3973], ["O", 0.048, 0.0404, 0.0797], ["O", 0.1804, 0.6857, 0.3666], ["Sc", 0.2475, 0.4148, 0.7045], ["Hf", 0.5233, 0.4837, 0.4878], ["O", 0.1732, 0.4829, 0.5399], ["Hf", 0.7965, 0.5837, 0.537], ["Sc", 0.2996, 0.0656, 0.4355], ["Sc", 0.4884, 0.5676, 0.7498], ["Sc", 0.4199, 0.0844, 0.0136], ["O", 0.1516, 0.9776, 0.3268], ["Sc", 0.9162, 0.3362, 0.7814], ["O", 0.9391, 0.1393, 0.8494], ["O", 0.248, 0.4247, 0.8929], ["Sc", 0.2454, 0.6299, 0.9053], ["Sc", 0.5175, 0.9372, 0.2787], ["Sc", 0.0173, 0.3835, 0.5309], ["Sc", 0.8794, 0.1441, 0.4542], ["O", 0.6434, 0.5295, 0.6379], ["O", 0.7434, 0.2681, 0.8187], ["O", 0.5999, 0.3168, 0.531], ["O", 0.2631, 0.2048, 0.3238], ["O", 0.2128, 0.0646, 0.8237], ["O", 0.4117, 0.4348, 0.354], ["O", 0.8069, 0.0597, 0.1202], ["O", 0.8264, 0.8139, 0.1158], ["O", 0.273, 0.8058, 0.9185], ["O", 0.4279, 0.4185, 0.6597], ["O", 0.1004, 0.4901, 0.2349], ["O", 0.6072, 0.9006, 0.4399], ["O", 0.3464, 0.6936, 0.1813], ["Sc", 0.4018, 0.2906, 0.2432], ["Sc", 0.7828, 0.8766, 0.4841], ["O", 0.4164, 0.6407, 0.5152], ["Sc", 0.942, 0.9344, 0.1945], ["O", 0.8463, 0.7293, 0.3843], ["O", 0.4629, 0.9869, 0.8756], ["Sc", 0.009, 0.6402, 0.3025], ["Sc", 0.7067, 0.77, 0.8035], ["O", 0.4295, 0.2253, 0.8524], ["O", 0.1617, 0.0638, 0.5582], ["O", 0.5054, 0.1273, 0.3218], ["O", 0.0305, 0.837, 0.899], ["O", 0.5496, 0.7427, 0.7069], ["O", 0.8999, 0.2163, 0.6216], ["O", 0.0869, 0.7684, 0.5984], ["O", 0.0937, 0.5893, 0.9944], ["O", 0.4284, 0.6257, 0.918], ["O", 0.803, 0.7503, 0.6265], ["Sc", 0.735, 0.6668, 0.2369], ["Sc", 0.6938, 0.9168, 0.038], ["O", 0.9555, 0.9685, 0.6523], ["O", 0.3199, 0.4401, 0.1266], ["O", 0.1002, 0.3031, 0.6982], ["O", 0.7552, 0.9414, 0.8456], ["Sc", 0.4315, 0.8229, 0.832], ["O", 0.0546, 0.2664, 0.1487], ["Sc", 0.1787, 0.1267, 0.1837], ["Sc", 0.1623, 0.941, 0.9578], ["Sc", 0.9528, 0.7014, 0.0192], ["Hf", 0.5926, 0.1438, 0.4987], ["O", 0.633, 0.5606, 0.1191], ["O", 0.5982, 0.1284, 0.6987], ["O", 0.7476, 0.0415, 0.561], ["O", 0.8855, 0.5792, 0.1716], ["Sc", 0.0732, 0.1179, 0.7134], ["O", 0.5979, 0.7975, 0.1958], ["O", 0.7998, 0.3094, 0.1293], ["Sc", 0.2774, 0.5418, 0.2695], ["Sc", 0.6753, 0.1741, 0.1905], ["O", 0.2907, 0.9748, 0.1102]]}, "run_times": ["r²SCAN and HSE06 on the channel's crystal in our DFT code (8 atoms): 26 s on 16 vCPUs (Intel Xeon).", "melt and quench of the insulator on the channel with PET-MAD, 10 runs (224 atoms): 501 to 1,150 s each on 16 vCPUs (AMD EPYC, Intel Xeon).", "r²SCAN relaxation of the stack in our DFT code, 10 runs (224 atoms): 119 to 291 s each on 16 vCPUs (AMD EPYC, Intel Xeon).", "melt, quench and vibrations of the glass with PET-MAD, on its energy's gradient, 6 runs (102 atoms): 3,216 to 3,422 s each on 4 vCPUs (AMD EPYC).", "r²SCAN relaxation of the glass in our DFT code, 6 runs (102 atoms): 99 to 364 s each on 16 vCPUs (AMD EPYC, Intel Xeon).", "levels of the glass in our DFT code, once with HSE06 and twice with dielectric-dependent PBE0, 6 runs (102 atoms): 212 to 529 s each on 16 vCPUs (AMD EPYC, Intel Xeon)."]}